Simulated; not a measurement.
{"formula": "Sc4CoRu2Ga", "space_group": "R-3m", "property": "electric field gradients and quadrupole couplings", "method": {"name": "r²SCAN", "program": "dft", "known_error": "In our tests on 74 crystals, none a known magnet or with a U, 83 quadrupole couplings lay typically 10% from the measured ones, but small ones can be far off, and in four salts with nearly degenerate d orbitals Fe's Mössbauer splittings were mostly 1.6 to 3 times too large."}, "notes": ["The gradients are for atoms at rest. Vzz is the tensor's principal value of largest size. A coupling is the size of eQVzz/h, for the isotope's tabulated quadrupole moment Q (Stone, IAEA, INDC(NDS)-0833, 2021). A site's number counts its element's sites in the structure's order.", "The gradients are those of the magnetic state, whose order, uneven filling of the orbitals or slight distortion can give a site a gradient or an asymmetry that the structure's symmetry forbids. Where it makes a site's atoms differ, the largest is given. An NQR line leaves out the hyperfine field of that order, which would split it.", "The remaining notes are on the crystal's structure and ground state.", "r²SCAN puts the magnetic metals Cr, Fe and Co too low in energy beside many of their compounds, so one that has been made can seem unstable, most of all where that element is among its competing phases.", "A non-collinear magnetic order, of which none was calculated, may be lower.", "r²SCAN can give a metal moments that are too large, or that the real one lacks, and can choose the wrong order."], "caution": "Some of these results are doubtful; see the notes after them.", "values": {"sites": {"Sc1": {"Vzz_1e21_V_per_m2": -0.2, "asymmetry": 0.59, "isotope": "45Sc", "quadrupole_coupling_size_MHz": 1.06, "highest_NQR_line_MHz": 0.218}, "Sc2": {"Vzz_1e21_V_per_m2": 0.27, "asymmetry": 0.61, "isotope": "45Sc", "quadrupole_coupling_size_MHz": 1.43, "highest_NQR_line_MHz": 0.295}, "Co": {"Vzz_1e21_V_per_m2": 0.87, "asymmetry": 0.06, "isotope": "59Co", "quadrupole_coupling_size_MHz": 8.82, "highest_NQR_line_MHz": 1.89}, "Ru": {"Vzz_1e21_V_per_m2": -0.99, "asymmetry": 0.36, "isotope": "101Ru", "quadrupole_coupling_size_MHz": 11.0, "highest_NQR_line_MHz": 3.23}, "Ga": {"Vzz_1e21_V_per_m2": -0.25, "asymmetry": 0.58, "Vzz_axis": "at 56° to its shortest bond (to Sc)", "isotope": "69Ga", "quadrupole_coupling_size_MHz": 1.01, "highest_NQR_line_MHz": 0.534}}}, "structure": {"cell": {"a": 4.553, "c": 22.313}, "sites": [["Sc", "6c", 0, 0, 0.1205], ["Sc", "6c", 0, 0, 0.3715], ["Co", "3a", 0, 0, 0], ["Ru", "6c", 0, 0, 0.2486], ["Ga", "3b", 0, 0, 0.5]], "relaxed_in": "r²SCAN", "starting_structure": "a calculated one from the Alexandria database"}, "ground_state": {"method": "r²SCAN", "program": "dft", "energy_above_hull_meV_per_atom": 30, "magnetic_order": "antiferromagnetic"}, "notes_on_the_results": {"notes": ["At Ga, a coarser mesh of k-points changes the gradient by 17%.", "By Löwdin's projections, Ga's p orbital along the axis of Vzz holds 0.94 electrons, and the two across it 0.94 each on average. These counts move charge from anions to cations, so they compare only between sites with like neighbours, and to about 0.03 electron. In our tests an imbalance of under 0.2 electron followed the gradient poorly.", "At Sc1, Sc2, Co and Ru, a coarser mesh of k-points may change the gradient by up to a quarter, or by 0.04 × 10²¹ V/m² where it is small.", "The remaining notes are on the crystal's structure and ground state.", "In its magnetic order, a distortion strains the crystal by up to 0.5%, which is averaged out in the structure that is given."]}, "run_times": {"this_property": ["r²SCAN single point with electric field gradients, 6 runs (16 atoms, spin-polarised): from 66 s (384 k-points) to 2.4 min (768 k-points) on 16 vCPUs (AMD EPYC), summing to 10 min.", "r²SCAN single point, 2 runs (16 atoms, 432 k-points, spin-polarised): 93 s to 2.5 min each on 16 vCPUs (AMD EPYC).", "Together these used 3.8 vCPU-hours."]}}